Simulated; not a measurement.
{"formula": "PdCu2Zn5", "space_group": "I4/mmm", "property": "relaxed structure and formation energy", "method": {"name": "r²SCAN", "program": "dft", "known_error": "On alloys and other crystals with few anions or none in our tests, it missed measured formation enthalpies by 0.05 eV per atom and volumes by 1.5% on average. Its competing phases and elements may have used any of our builds. Put on one zero, their energies agreed within 0.13 meV per atom in nine of ten, but about one magnetic run in fifty ended in another state."}, "notes": ["A learned potential took the relaxation's first steps, and DFT finished it. No distortion of lower symmetry was looked for, except any that an order of spins or orbitals brings, so the crystal may be unstable against one.", "The hull is built from a list of measured and predicted phases of these elements, in the same method. Most of those were relaxed by a learned potential and then loosely by DFT, which in a few left the potential's cell as it was.", "In our tests the cohesive energies of 22 transition metals missed by 0.4 eV per atom on average, and a compound carries its elements' errors in proportion.", "The states at the Fermi level are averaged over about 0.1 eV.", "A label such as Zn1 counts that element's sites, in the structure's order.", "The formation energy is relative to fcc Pd (ferromagnetic in r²SCAN, unlike the real metal; the moments lower that metal by about 10 meV per Pd atom), fcc Cu and hcp Zn.", "Our list of phases has no other structure of this formula, so none was compared."], "structure": {"cell": {"a": 3.878, "c": 14.005}, "sites": [["Pd", "2a", 0, 0, 0], ["Cu", "4e", 0, 0, 0.2482], ["Zn", "2b", 0, 0, 0.5], ["Zn", "8g", 0, 0.5, 0.1322]], "relaxed_in": "r²SCAN", "before_relaxation": {"source": "a calculated one from the Alexandria database", "space_group": "I4/mmm", "cell": {"a": 3.831, "c": 15.03}, "sites": [["Pd", "2a", 0, 0, 0], ["Cu", "4e", 0, 0, 0.2495], ["Zn", "2b", 0, 0, 0.5], ["Zn", "8g", 0, 0.5, 0.1313]]}}, "values": {"formation_energy_eV_per_atom": -0.232, "energy_above_hull_meV_per_atom": 15, "cohesive_energy_eV_per_atom": 2.64, "band_gap_eV": 0.0, "states_at_fermi_level_per_eV_per_atom": 0.26, "unenhanced_sommerfeld_coefficient_mJ_per_K2_per_mol_of_atoms": 0.62, "density_g_per_cm3": 8.84, "volume_Å3_per_atom": 13.17, "magnetic_order": "none", "dimensions_of_bonding": 3, "is_polar": false, "nearest_neighbours_Å": {"Cu–Zn": 2.53, "Pd–Zn": 2.68, "Zn–Zn": 2.68}, "neighbours": {"Pd": "12 Zn (8 at 2.68 and 4 at 2.74 Å) [cuboctahedron]", "Cu": "8 Zn (4 at 2.53 and 4 at 2.56 Å) and 4 Cu at 2.74 Å [cuboctahedron]", "Zn1": "8 Zn at 2.68 Å and 4 Pd at 2.74 Å [cuboctahedron]", "Zn2": "4 Cu (2 at 2.53 and 2 at 2.56 Å), 2 Pd at 2.68 Å and 6 Zn (2 at 2.68 and 4 at 2.74 Å) [cuboctahedron]"}, "shortest_distances_of_other_pairs_Å": {"Pd–Cu": 3.48, "Pd–Pd": 3.88}, "lowest_mixture_of_other_formulas": [{"formula": "Cu5Zn8", "space_group": "I-43m", "share_of_atoms": 0.65, "formation_energy_eV_per_atom": -0.126, "structure_is_from": "the Materials Project"}, {"formula": "PdZn3", "space_group": "I4/mmm", "share_of_atoms": 0.2, "formation_energy_eV_per_atom": -0.376, "structure_is_from": "the Materials Project"}, {"formula": "PdZn", "space_group": "P4/mmm", "share_of_atoms": 0.15, "formation_energy_eV_per_atom": -0.596, "structure_is_from": "the Materials Project"}], "energy_above_that_mixture_meV_per_atom": 15}, "notes_on_the_results": {"notes": ["No lower state came from starting with parallel or opposed spins."]}, "run_times": {"relaxation_and_ground_state": ["The learned potential PET-MAD, first guess at the structure, which DFT may not use (8 atoms): 11 s on 4 vCPUs (Intel Xeon).", "r²SCAN single point, 9 runs: from 7 s (8 atoms, 400 k-points, light settings) to 26 s (16 atoms, 196 k-points, spin-polarised, light settings) on 4 vCPUs (AMD EPYC), summing to 1.8 min.", "r²SCAN single point, 2 runs (16 atoms, spin-polarised, light settings): 12 s (200 k-points) and 18 s (288 k-points) on 16 vCPUs (AMD EPYC).", "r²SCAN relaxation (8 atoms, 400 k-points, 9 steps): 22 s on 4 vCPUs (AMD EPYC).", "r²SCAN relaxation (8 atoms, 972 k-points, 9 steps): 17 s on 16 vCPUs (AMD EPYC).", "r²SCAN single point with band energies (8 atoms, 400 k-points, bands at 184 k-points): 21 s on 4 vCPUs (AMD EPYC).", "Together these used 23 vCPU-minutes."]}}